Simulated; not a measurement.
{"formula": "Ni13Rh2", "space_group": "P-1", "property": "relaxed structure and formation energy", "method": {"name": "r²SCAN", "program": "dft", "known_error": "On magnetic metals in our tests, it missed measured formation enthalpies by 0.08 eV per atom and volumes by 2% on average. Its competing phases and elements may have used any of our builds. Put on one zero, their energies agreed within 0.13 meV per atom in nine of ten, but about one magnetic run in fifty ended in another state."}, "notes": ["A learned potential took the relaxation's first steps, and DFT finished it. No distortion of lower symmetry was looked for, except any that an order of spins or orbitals brings, so the crystal may be unstable against one.", "The hull is built from a list of measured and predicted phases of these elements, in the same method. Most of those were relaxed by a learned potential and then loosely by DFT, which in a few left the potential's cell as it was.", "In our tests the cohesive energies of 22 transition metals missed by 0.4 eV per atom on average, and a compound carries its elements' errors in proportion.", "The states at the Fermi level are averaged over about 0.1 eV.", "A label such as Ni1 counts that element's sites, in the structure's order.", "The formation energy is relative to ferromagnetic fcc Ni and fcc Rh.", "Our list of phases has no other structure of this formula, so none was compared.", "The calculation leaves out spin–orbit coupling, which is strong on Rh, and can change or remove the moments, and with them the order and any gap.", "r²SCAN can give a metal moments that are too large, or that the real one lacks, and can choose the wrong order."], "values": {"formation_energy_eV_per_atom": 0.006, "energy_above_hull_meV_per_atom": 7, "cohesive_energy_eV_per_atom": 4.75, "band_gap_eV": 0.0, "states_at_fermi_level_per_eV_per_atom": 1.01, "unenhanced_sommerfeld_coefficient_mJ_per_K2_per_mol_of_atoms": 2.38, "density_g_per_cm3": 9.69, "volume_Å3_per_atom": 11.07, "magnetic_order": "ferromagnetic", "kind_of_order_is_decided_in_this_method": true, "net_moment_μB_per_formula_unit": 11.69, "dimensions_of_bonding": 3, "is_polar": false, "nearest_neighbours_Å": {"Ni–Ni": 2.43, "Ni–Rh": 2.49}, "neighbours": {"Ni1, Ni2, Ni4 and Ni7": "10 Ni at 2.43 to 2.57 Å and 2 Rh at 2.49 to 2.57 Å [cuboctahedron]", "Ni3": "11 Ni at 2.43 to 2.54 Å and 1 Rh at 2.52 Å [cuboctahedron]", "Ni5": "12 Ni at 2.46 to 2.51 Å [cuboctahedron]", "Ni6": "9 Ni at 2.45 to 2.57 Å and 3 Rh (1 at 2.51 and 2 at 2.54 Å) [cuboctahedron]", "Rh": "11 Ni at 2.49 to 2.57 Å and 1 Rh at 2.58 Å [cuboctahedron]"}, "lowest_mixture_of_other_formulas": [{"formula": "Ni4Rh", "space_group": "I4/m", "share_of_atoms": 0.667, "formation_energy_eV_per_atom": -0.002, "structure_is_from": "Alexandria"}, {"formula": "Ni", "share_of_atoms": 0.333}], "energy_above_that_mixture_meV_per_atom": 7}, "structure": {"cell": {"a": 4.33, "b": 6.132, "c": 6.624, "alpha": 108.18, "beta": 96.28, "gamma": 89.92}, "sites": [["Ni", "1a", 0, 0, 0], ["Ni", "2i", 0.136, 0.2722, 0.8081], ["Ni", "2i", 0.2018, 0.405, 0.1969], ["Ni", "2i", 0.2727, 0.5352, 0.6033], ["Ni", "2i", 0.3339, 0.6674, 0.9981], ["Ni", "2i", 0.4007, 0.7958, 0.3941], ["Ni", "2i", 0.4679, 0.9355, 0.805], ["Rh", "2i", 0.0687, 0.1383, 0.3986]], "relaxed_in": "r²SCAN", "before_relaxation": {"source": "a calculated one from the Alexandria database", "space_group": "P-1", "cell": {"a": 4.377, "b": 6.203, "c": 6.698, "alpha": 108.2, "beta": 96.23, "gamma": 90.13}, "sites": [["Ni", "1a", 0, 0, 0], ["Ni", "2i", 0.1361, 0.272, 0.8073], ["Ni", "2i", 0.2018, 0.405, 0.1969], ["Ni", "2i", 0.2723, 0.5352, 0.6032], ["Ni", "2i", 0.3336, 0.6675, 0.9981], ["Ni", "2i", 0.4008, 0.7963, 0.3945], ["Ni", "2i", 0.4678, 0.9352, 0.8046], ["Rh", "2i", 0.0685, 0.1379, 0.3983]]}}, "notes_on_the_results": {"notes": ["The relaxed crystal is itself among the listed phases, one from Alexandria."]}, "run_times": {"relaxation_and_ground_state": ["The learned potential PET-OMat, first guess at the structure, which DFT may not use (15 atoms): 12 s on 4 vCPUs (AMD EPYC).", "r²SCAN single point (15 atoms, 54 k-points, spin-polarised): 32 s on 4 vCPUs (AMD EPYC).", "r²SCAN single point, 15 runs (15 atoms): from 16 s (300 k-points, light settings) to 70 s (560 k-points, spin-polarised) on 16 vCPUs (AMD EPYC), summing to 10 min.", "r²SCAN relaxation, 2 runs (15 atoms, 240 k-points): 30 s (5 steps) and 60 s (spin-polarised, 4 steps) on 16 vCPUs (AMD EPYC).", "r²SCAN single point with band energies, 3 runs (15 atoms, 560 k-points, spin-polarised): from 82 s (bands at 232 k-points) to 91 s (bands at 233 k-points) on 16 vCPUs (AMD EPYC), summing to 4.3 min.", "Together these used 4.3 vCPU-hours."]}}